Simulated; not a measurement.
{"formula": "BaPt2Sb2", "space_group": "C2/m", "property": "electron–phonon coupling and superconductivity", "method": {"name": "An attempt at harmonic phonons and their coupling to the electrons by linear response in PBEsol, with spin–orbit coupling", "program": "dft", "known_error": "In our tests on 11 heavy superconductors it gave 0.4 to 3.4 times the measured transition temperatures, and typically 0.8 times."}, "notes": ["The second relaxation has no spin–orbit coupling.", "It's in PBEsol since we don't run r²SCAN's linear response with spin–orbit coupling."], "values": {"electron_phonon_coupling_lambda": null, "superconducting_temperature_K": null}, "structure": {"cell": {"a": 6.792, "b": 6.809, "c": 10.544, "beta": 91.49}, "sites": [["Ba", "4i", 0.2452, 0, 0.2459], ["Pt", "4g", 0, 0.2126, 0], ["Pt", "4i", 0.2532, 0, 0.6198], ["Sb", "4h", 0, 0.2502, 0.5], ["Sb", "4i", 0.2769, 0, 0.8805]], "relaxed_in": "r²SCAN", "starting_structure": "a calculated one from the Open Quantum Materials Database"}, "ground_state": {"method": "r²SCAN", "program": "dft", "energy_above_hull_meV_per_atom": 0, "magnetic_order": "none"}, "notes_on_the_results": {"notes": ["No value is given. Its phonons are real at the calculated wavevectors but come out imaginary between them, as they do in a crystal that is nearly unstable, or on a mesh that is too coarse. One such is 1.5i meV, which may be a real instability or the interpolation's fault. There were 2 runs, in which the phonons' mesh, the k-points and the Fermi surface's mesh stood for supercells of the following widths. At 12, 37 and 98 Å, some phonons came out imaginary between the calculated wavevectors. At 14, 27 and 108 Å, the same happened. No larger mesh was tried, by our limits on a calculation's memory and time. For the linear response, the crystal was first relaxed again in PBEsol, where its volume is 2.8% smaller."]}, "run_times": {"this_property": ["PBEsol single point, 2 runs (10 atoms): 14 s (48 k-points) and 25 s (384 k-points) on 4 vCPUs (Intel Xeon).", "PBEsol relaxation (10 atoms, 180 k-points, 5 steps): 14 s on 16 vCPUs (Intel Xeon).", "PBEsol+SOC DFPT electron–phonon coupling with its ground state, Boltzmann resistivity and Eliashberg equations, completed despite an imaginary phonon, 2 runs (10 atoms): 2.1 h (243 k-points, 9-point q-mesh, 4,608-point fine k- and q-mesh) and 5.6 h (96 k-points, 12-point q-mesh, 6,144-point fine k- and q-mesh) on 60 vCPUs (Intel Xeon).", "Together these used 460 vCPU-hours."]}}